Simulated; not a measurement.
{"property": "how strain changes a point defect's energies", "host": "fcc Cu", "formula": "Cu", "defect": "Sb on a site of Cu", "symbol": "Sb_Cu", "method": "Plane-wave PAW DFT, in a supercell of 108 sites with 6×6×6 k-points, Methfessel–Paxton smearing of 0.2 eV and the defect's own symmetry, at 0 K and without vibrations, dispersion or spin–orbit coupling. It started on that site and was rattled and relaxed, and no other site was searched. PBEsol relaxed the atoms to 0.005 eV/Å without strain, and to 0.01 at each strain of the series. r²SCAN and RPBE each moved the atoms again, without strain. Each method has its own lattice and elastic constants, and its cutoff's middle is 390 eV in PBEsol, 450 eV in r²SCAN and 390 eV in RPBE. Each relaxed cell was searched for lower electronic states of that symmetry. A strained one starts from the unstrained structure and magnetic order, so another form may come lower under strain. Dipoles come from the stress less the perfect supercell's, averaged over the defect's own symmetry.", "known_error": "On about 4×4×4 k-points the main method (PBEsol, or RPBE in Fe, Co and Ni) missed 63 measured volumes of solutes and vacancies in elemental metals by just over 25% of their mean size on average, with every clear sign right, which narrowly fails a mark that was set beforehand. It was worst in iron and for both vacancies that were checked, whose contractions came out about twice the measured ones. No compound was checked. The series' departures from straight lines depend on the k-mesh, and are unsure.", "definitions": "Strain and stress are positive in tension. The conventional cell's a lies along x and its b in the plane of x and y, and tensors are listed as xx, yy, zz, yz, xz and xy. The elastic dipole is minus the formation energy's slope in the strain, with the atoms' chemical potentials fixed. The relaxation volume is that energy's slope in the pressure, where 1 Å³ is 6.24 meV/GPa. It's the crystal's change of volume at a fixed number of sites. An atom's listed neighbours are only its nearest, and may leave out bonds that are over about a tenth longer. Under biaxial strain the crystal is a film on the named plane with a free face, and under uniaxial stress a bar along the named direction with free sides, both by linear elasticity.", "notes": [], "host_crystal": {"space_group": "Fm-3m", "a_b_c_Å": {"PBEsol": [3.563, 3.563, 3.563], "r²SCAN": [3.576, 3.576, 3.576], "RPBE": [3.673, 3.673, 3.673]}, "volume_per_atom_Å3": {"PBEsol": 11.31, "r²SCAN": 11.43, "RPBE": 12.39}, "bulk_modulus_GPa": {"PBEsol": 168, "r²SCAN": 163, "RPBE": 124}, "elastic_constants_in_PBEsol_GPa": {"C11": 210, "C12": 148, "C44": 93}}, "structure_in_PBEsol": {"point_group_within_0.04_Å": "m-3m", "in_words": "One Sb has 12 Cu at 2.61 Å, and lies on a site of Cu, which in the perfect crystal has 12 neighbours at a mean 2.52 Å.", "nearest_atoms_Å": ["Sb 0.00 0.00 0.00", "Cu 1.84 1.84 0.00", "Cu 1.84 0.00 1.84", "Cu 1.84 0.00 -1.84", "Cu -1.84 1.84 0.00", "Cu -1.84 -1.84 0.00", "Cu 0.00 -1.84 -1.84", "Cu -1.84 0.00 1.84", "Cu 0.00 1.84 1.84", "Cu 0.00 -1.84 1.84", "Cu 1.84 -1.84 0.00", "Cu -1.84 0.00 -1.84", "Cu 0.00 1.84 -1.84"]}, "Bader_charges_and_volumes_in_PBEsol": "Sb +0.21 e and 16.6 Å³", "elastic_dipole_eV": {"PBEsol": [11.6, 11.6, 11.6, 0.0, 0.0, 0.0], "r²SCAN": [11.8, 11.8, 11.8, 0.0, 0.0, 0.0], "RPBE": [9.5, 9.5, 9.5, 0.0, 0.0, 0.0]}, "relaxation_volume_Å3": {"PBEsol": 11.1, "r²SCAN": 11.6, "RPBE": 12.2}, "slopes_of_the_formation_energy": {"meV_per_%_of_biaxial_strain": {"(1 1 1)": {"PBEsol": -148, "r²SCAN": -152, "RPBE": -124}}, "meV_per_%_of_strain_under_uniaxial_stress": {"[1 0 0]": {"PBEsol": -20, "r²SCAN": -20, "RPBE": -18}}}, "agreement_of_the_methods": "Each of the defect's volumes and slopes has 3 methods. Of the 3 that aren't close to zero, they agree on every sign, and their range is a median 12% of the largest size.", "series_in_PBEsol": {"hydrostatic_pressure": {"volume_change_%": [-1.5, 0.0, 1.5], "pressure_GPa": [2.62, 0.0, -2.42], "defect": {"change_in_formation_energy_meV": [178, 0, -171], "mean_distance_from_Sb_to_its_12_nearest_Cu_Å": [2.596, 2.609, 2.623]}}, "biaxial_strain_on_(1 1 1)": {"strain_%": [-2.0, -1.0, 0.0, 1.0, 2.0], "stress_GPa": [-7.39, -3.45, 0.0, 3.0, 5.59], "volume_change_per_unit_strain": 1.28, "defect": {"change_in_formation_energy_meV": [292, 147, 0, -149, -298], "mean_distance_from_Sb_to_its_12_nearest_Cu_Å": [2.586, 2.597, 2.609, 2.622, 2.635]}}, "uniaxial_stress_along_[1 0 0]": {"strain_%": [-1.0, 0.0, 1.0], "stress_GPa": [-0.84, 0.0, 0.92], "volume_change_per_unit_strain": 0.17, "defect": {"change_in_formation_energy_meV": [16, 0, -24], "mean_distance_from_Sb_to_its_12_nearest_Cu_Å": [2.608, 2.609, 2.611]}}}, "run_times": ["PBEsol relaxation, in the DFT code (108 atoms): 71 s on 16 vCPUs (AMD EPYC).", "PBEsol relaxation and search for lower states of the perfect supercell, in the DFT code (108 atoms): 97 s on 16 vCPUs (AMD EPYC).", "PBEsol relaxation and search for lower states, in the DFT code (108 atoms): 240 s on 16 vCPUs (AMD EPYC).", "PBEsol relaxations and searches for lower states under strain of the perfect supercell, in the DFT code, 3 runs (108 atoms): 188 to 778 s each on 16 vCPUs (AMD EPYC).", "PBEsol relaxations and searches for lower states under strain, in the DFT code, 3 runs (108 atoms): 677 to 1,851 s each on 16 vCPUs (AMD EPYC, Intel Xeon).", "r²SCAN relaxation and search for lower states of the perfect supercell, in the DFT code (108 atoms): 186 s on 16 vCPUs (AMD EPYC).", "r²SCAN relaxation and search for lower states, in the DFT code (108 atoms): 273 s on 16 vCPUs (AMD EPYC).", "RPBE relaxation and search for lower states of the perfect supercell, in the DFT code (108 atoms): 114 s on 16 vCPUs (AMD EPYC).", "RPBE relaxation and search for lower states, in the DFT code (108 atoms): 278 s on 16 vCPUs (AMD EPYC)."]}